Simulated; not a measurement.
{"formula": "Cs2Li2HfTe4", "space_group": "C222", "property": "orbital make-up of the electronic states", "method": {"name": "r²SCAN+rVV10, with Löwdin's projections of the states", "program": "our DFT code", "known_error": "In our tests on 61 crystals, our DFT code and VASP agreed within 0.05 eV on a centre and 1 point on a share nine times in ten, but another choice of orbitals often changes a share by 10 to 60% of itself, and typically moves a centre by 0.1 eV, or by 0.3 for an early metal's d and 0.7 for a metal's p."}, "notes": ["Our DFT code projects the states on free atoms' orbitals, made orthogonal by Löwdin's method, and our own script averages over energy, so counts and shares are approximate.", "A shell's centre is the mean energy of the middle 80% of its filled states, over all its element's atoms, and its marks are the means around their 10% and 90% points. Its count includes its share of the bonds, so a formally empty shell has one too.", "Energies are from the valence-band top, and states are counted down to −17 eV. A shell may have gaps between its marks, so its centre is a mean and needn't be a level. Weight in a distant band can pull a mark far out, and the centre too.", "The shares of the highest filled and the lowest empty state are means over any states that are degenerate with them. Those within 0.3 eV can differ, since a flatter band nearby can outweigh that state.", "The rest of the states lies in shells that aren't named, such as most elements' outer s, or in no orbital, as between the atoms. Most metals' empty p shells aren't projected on, so their neighbours' counts and shares take in part of that weight.", "The empty d shell of Cs isn't projected on, so the other atoms' shares take in part of that weight.", "These states are calculated without spin–orbit coupling, which would split Cs 5p, Hf 5d and Te 5p.", "The remaining notes are on the crystal's structure and ground state.", "The gap in r²SCAN+rVV10 is typically 20 to 30% too narrow, by our tests."], "structure": {"cell": {"a": 6.691, "b": 14.923, "c": 6.681}, "sites": [["Cs", "4k", 0.25, 0.25, 0.2625], ["Li", "2a", 0, 0, 0], ["Li", "2c", 0.5, 0, 0.5], ["Hf", "2b", 0, 0.5, 0], ["Te", "8l", 0.2387, 0.3983, 0.7627]], "relaxed_in": "r²SCAN+rVV10", "starting_structure": "a calculated one, made by putting other elements into a structure from the Materials Project or the Crystallography Open Database and relaxing it with the learned potential PET-OMat"}, "values": {"filled_shells": {"Cs 5p": {"electrons_per_atom": 6.0, "centre_eV": -8.49, "lower_mark_eV": -8.6, "upper_mark_eV": -8.4}, "Hf 5d": {"electrons_per_atom": 2.9, "centre_eV": null, "lower_mark_eV": null, "upper_mark_eV": -1.2}, "Te 5s": {"electrons_per_atom": 1.8, "centre_eV": -10.14, "lower_mark_eV": -10.5, "upper_mark_eV": -9.0}, "Te 5p": {"electrons_per_atom": 4.9, "centre_eV": -1.58, "lower_mark_eV": -2.7, "upper_mark_eV": -0.6}}, "shares_within_0.3_eV_of_the_valence_band_top_percent": {"Te 5p": 96, "Hf 5d": 2, "the rest": 2}, "shares_within_0.3_eV_of_the_conduction_band_bottom_percent": {"Hf 5d": 58, "Te 5p": 15, "Te 5s": 1, "the rest": 25}, "shares_of_the_highest_filled_state_percent": {"Te 5p": 98, "Hf 5d": 1, "the rest": 1}, "shares_of_the_lowest_empty_state_percent": {"Hf 5d": 45, "Te 5p": 15, "Te 5s": 1, "the rest": 39}}, "ground_state": {"method": "r²SCAN+rVV10", "program": "our DFT code", "energy_above_hull_meV_per_atom": 0, "magnetic_order": "none"}, "notes_on_the_results": {"notes": ["Part of Hf 5d lies far down, among the s bands, which pull its lower mark down to −6.7 eV, and can pull its centre too, which comes out at −1.89 eV, so neither is given as a value.", "The highest energy at which Cs 5p holds most of the states is −8.37 eV, and the next band begins 5.15 eV above that."]}, "run_times": {"this_property": ["Our DFT code, r²SCAN+rVV10 single point with density of states (9 atoms, 4×4×4 k-mesh, 9×9×9 k-mesh for the density of states): 81 s on 16 vCPUs (Intel Xeon)."]}}